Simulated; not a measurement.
{"formula": "GeSi7", "space_group": "P-43m", "property": "point defect", "of": {"defect": "Sb on Ge's site"}, "method": {"name": "r²SCAN supercell at one k-point, searched from several starting structures in PBEsol, corrected for its size, and set against HSE06's band edges", "program": "VASP 6.6.1, with our DFT code for the band edges and the permittivity, and pydefect 0.10.1 for the correction", "known_error": "Twenty donors' levels were 0.15 eV from measured ones on average, but the seven deeper than 0.1 eV were 0.4 off and the worst 1.4; formation energies were 0.5 eV off for Schottky and Frenkel pairs, nearly all in halides, and a like calculation of neutral oxygen vacancies was 0.8 eV off."}, "notes": ["Charges from +1 to −1 were calculated, in a supercell of 48 atoms whose images lie 9.5 Å apart. There, at one mean-value k-point, away from Γ, VASP relaxed seven defect structures with PBEsol, and then, with r²SCAN, the best at each charge that the defect held. A relaxation stops, often at its first step in the second functional, once it is predicted to gain under 4 meV more in the first or 8 meV in the second, and that gain is counted. One that runs out of steps may have up to 50 meV left. The size correction (after Kumagai and Oba) uses a static permittivity of 12.0.", "Only the nearest neighbours are listed, so longer bonds may be left out."], "caution": "Some of these results are doubtful; see the notes after them.", "structure": {"cell": {"a": 5.469}, "sites": [["Ge", "1a", 0, 0, 0], ["Si", "3c", 0, 0.5, 0.5], ["Si", "4e", 0.2525, 0.2525, 0.2525]], "relaxed_in": "r²SCAN", "starting_structure": "a calculated one from the Materials Project"}, "values": {"host_band_gap_eV": 0.97, "stable_charges": [1, 0], "transition_levels": [{"charges": "+1/0", "above_valence_band_eV": 0.94, "below_conduction_band_eV": 0.03, "kind": "shallow donor"}], "formation_energy_with_fermi_level_at_valence_band_top_eV": {"+1": 0.17, "0": 1.1}, "formation_energy_with_fermi_level_in_mid_gap_eV": 0.65, "growth_for_these_energies": {"favours_the_defect": "most", "chemical_potentials_from_elements_at_0_K_eV": {"Sb": 0.0, "Ge": 0.0}, "in_equilibrium_with": ["elemental Sb", "elemental Si"]}}, "ground_state": {"method": "r²SCAN", "program": "our DFT code", "energy_above_hull_meV_per_atom": 4, "magnetic_order": "none"}, "notes_on_the_results": {"notes": ["Aligned by the mean electrostatic potential, HSE06's valence-band top lies 0.25 eV below r²SCAN's, and its conduction-band bottom 0.11 eV above r²SCAN's, whose gap is 0.61 eV with the supercell's settings. Unless it is said below, a deep level stays put while those edges move, so its depth changes by that edge's shift.", "The level (+1/0) is shallow: no deeper state of its electron was found by a search that began in PBEsol, and a hydrogen-like model with a calculated band mass of 0.34 free-electron masses binds it by roughly 0.032 eV.", "At a charge of +1, it has 4 Si at 2.56 Å, where Ge had 4 Si at 2.39 Å.", "These energies put the crystal 4 meV per atom above its competing phases of other formulas, which is within the functional's error, so it is taken as level with them, which narrows the chemical potentials' range or fixes them.", "At a charge of −1 the extra electrons spread widely from each of the search's usual starting structures that settled in PBEsol, whose conduction band lies too low. So three distorted starting structures were relaxed again at a k-point where that band lies 0.45 eV higher. None gave a settled structure with those electrons localised in the gap. A DX centre isn't ruled out.", "The remaining notes are on the crystal's structure and ground state.", "At its size, the gap in r²SCAN is typically 20 to 40% too narrow, by our tests, and can be under half the real one."]}, "run_times": {"this_property": ["Our DFT code, r²SCAN single point (8 atoms, 54 k-points): 7 s on 4 vCPUs (Intel Xeon Platinum 8259CL).", "Our DFT code, HSE06 single point with band energies (8 atoms, 5×5×5 k-mesh, bands at 1 k-point): 12 s on 16 vCPUs (AMD EPYC).", "Our DFT code, r²SCAN single point with band energies (8 atoms, 108 k-points, bands at 4 k-points): 5 s on 4 vCPUs (AMD EPYC).", "Our DFT code, r²SCAN DFPT Γ-point phonons, permittivity and Born charges with their ground state (8 atoms, 256 k-points, further k-points of its own for the field's response): 77 s on 4 vCPUs (Intel Xeon 6975P-C).", "pydefect, finite-size charge corrections, 6 runs: 2 s each on 4 vCPUs (AMD EPYC), summing to 12 s.", "Its runs, timed or not, include those on the perfect crystal, and any on an element, but not those behind its hull of competing phases."]}}